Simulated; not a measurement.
{"formula": "Cr2MoO6", "space_group": "P4_2/mnm", "property": "Bader charges", "method": {"name": "r²SCAN+U (U = 1 eV on Cr and 2.7 eV on Mo), with Bader's analysis of the density", "program": "our DFT code", "known_error": "In our tests on over 100 crystals, our DFT code's and VASP's mean charges of an element differed by 0.01 e in the median, and by about 0.3 e at most, in perchlorates, where our DFT code's match a calculation with all the electrons."}, "notes": ["A Bader charge is not an oxidation state: in a salt it's usually smaller, and in an alloy it also counts how the atoms share the space.", "Our own script averages the atoms' charges, and gives any maximum of the density on a bond between two like atoms of a non-metal or metalloid to those atoms.", "The remaining notes are on the crystal's structure and ground state.", "In our tests on oxides, the gap in r²SCAN with a U missed measured ones by 0.5 eV on average, and was about as often too wide as too narrow.", "r²SCAN+U can choose the wrong magnetic order, or give one to a crystal that really has none."], "structure": {"cell": {"a": 4.582, "c": 8.852}, "sites": [["Cr", "4e", 0, 0, 0.3351], ["Mo", "2a", 0, 0, 0], ["O", "4f", 0.3001, 0.3001, 0], ["O", "8j", 0.3045, 0.3045, 0.3397]], "relaxed_in": "r²SCAN+U (U = 1 eV on Cr and 2.7 eV on Mo)", "starting_structure": "a guess, made by putting other elements into another crystal's structure, and relaxing or resizing it with learned potentials"}, "values": {"mean_charges_e": {"Cr": 1.93, "Mo": 2.94, "O": -1.13}, "mean_basin_volumes_Å3": {"Cr": 7.6, "Mo": 8.4, "O": 11.6}}, "ground_state": {"method": "r²SCAN+U", "program": "our DFT code", "energy_above_hull_meV_per_atom": 12, "magnetic_order": "antiferromagnetic"}, "run_times": {"this_property": ["Our DFT code, r²SCAN+U single point with Bader charges (18 atoms, 192 k-points, spin-polarised): 86 s on 4 vCPUs (AMD EPYC)."]}}